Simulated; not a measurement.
{"formula": "TlGa3I8", "space_group": "C2/m", "property": "Bader charges", "method": {"name": "r²SCAN+rVV10, with Bader's analysis of the density", "program": "our DFT code", "known_error": "In our tests on over 100 crystals, our DFT code's and VASP's mean charges of an element differed by 0.01 e in the median, and by about 0.3 e at most, in perchlorates, where our DFT code's match a calculation with all the electrons."}, "notes": ["Sites are numbered by element in the order of the structure's list, and are given only where an element's atoms differ by 0.05 e or more.", "A Bader charge is not an oxidation state: in a salt it's usually smaller, and in an alloy it also counts how the atoms share the space.", "Our own script averages the atoms' charges, and gives any maximum of the density on a bond between two like atoms of a non-metal or metalloid to those atoms.", "The values leave out spin–orbit coupling.", "The remaining notes are on the crystal's structure and ground state.", "Without spin–orbit coupling, the gap in r²SCAN+rVV10 of a halide of Tl or Pb is typically about 10% too narrow."], "caution": "The crystal's structure or ground state is in some doubt; see the notes after the results.", "structure": {"cell": {"a": 11.507, "b": 8.35, "c": 10.68, "beta": 93.51}, "sites": [["Tl", "2a", 0, 0, 0], ["Ga", "2c", 0, 0, 0.5], ["Ga", "4i", 0.4043, 0, 0.7398], ["I", "4i", 0.28, 0, 0.5345], ["I", "4i", 0.304, 0, 0.9461], ["I", "8j", 0.0377, 0.2512, 0.7391]], "relaxed_in": "r²SCAN+rVV10", "starting_structure": "a calculated one from the Alexandria database"}, "values": {"mean_charges_e": {"Tl": 0.66, "Ga": 0.9, "I": -0.42}, "charges_of_unlike_sites_e": {"Ga1": 0.59, "Ga2": 1.06}, "mean_basin_volumes_Å3": {"Tl": 35.9, "Ga": 18.8, "I": 49.6}}, "ground_state": {"method": "r²SCAN+rVV10", "program": "our DFT code", "energy_above_hull_meV_per_atom": 62, "magnetic_order": "none"}, "notes_on_the_results": {"notes": ["The basins leave out 4% of the cell, where the density is under 0.001 electrons per bohr³.", "The remaining notes are on the crystal's structure and ground state.", "The crystal's relaxation moved far from the starting structure."]}, "run_times": {"this_property": ["Our DFT code, r²SCAN+rVV10 single point with Bader charges (12 atoms, 96 k-points): 9 s on 16 vCPUs (AMD EPYC)."]}}